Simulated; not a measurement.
{"fragment": "O2", "formula": "O2", "covered_by": "Me-amd*, 5 in the cell, or 3.1 a nm²", "abbreviations": {"Me-amd": "N,N'-dimethylacetamidinate, C4H9N2"}, "face": "Ru(0001)", "about": "Part of a network of reactions for the thermal atomic layer deposition of Ru on itself. The slab was cut from the crystal at rev-vdW-DF2's lattice (a = 2.711, c = 4.276 Å), and is 6.4 Å thick, with its lowest 50% of atoms held. In rev-vdW-DF2's tests of this slab with Cl, CO and an adatom, a finer k-mesh than the energies' moved an energy of adsorption by up to 0.01 eV (0.5%), a wider cell (where the site was the same) by 0.01 eV (0.6%), and more held layers by 0.07 eV (3.3%), where the percentages are of those energies' mean size.", "method": "Plane-wave PAW DFT in our DFT code. rev-vdW-DF2 made the structures and vibrations, from starts that learned potentials proposed, and r²SCAN+rVV10, optB88-vdW and RPBE are single points on those structures. optB88-vdW is close kin to rev-vdW-DF2, so their agreement shows little. RPBE has no dispersion, so it binds large fragments too weakly, to the slab and to each other. A star marks what is adsorbed. Energies are electronic, with no zero-point energy unless they say so. PET-MAD ran with D3 dispersion. The slab is Ru100, with its lowest 50 atoms held, in a cell of 1.59 nm² by 25 Å, with a dipole correction. Its k-mesh is 2×2 shifted for structures and 3×3 shifted for energies, which are extrapolated from a Gaussian smearing of 0.2 eV. Each energy had a search for lower electronic states. rev-vdW-DF2's also tested for a magnet, and the other methods have spin only where it found one. In a bond or a structure the slab's atoms are marked (s) and the layer's (l), and z is from the slab's highest atom under the layer alone. Atoms count as bonded within 1.22 times the sum of their covalent radii plus 0.1 Å, and hollows of different stacking aren't told apart. Wavenumbers are with the slab held still, so by the reduced mass the stretch of a bond to one of its atoms is too low, by up to about half where that atom is much the lighter. The layer is held still too, so the stretch of a heavy atom's bond to one of its light atoms can be several times too low. The layer's copies are spectators, and whatever the equation names is added to them. Every structure has that same count, which stay whole on the slab but are arranged anew, and its energy is taken against the layer alone, as its own search arranged it, which needn't be the lowest way. What is added can squeeze the spectators into the rest of a small cell, which can cost more than on a wide face at this coverage. Only a metal atom that is added, bare or in a complex, may bond to spectators, and not if one of its ligands is their like. Any other bond to one counts as another species, and so as another step. Whether such a layer would form, or last at a process's temperature, isn't tested here.", "the_layer_alone_in_rev-vdW-DF2": {"copies_by_their_bonds": {"N to 1 Ru (×2)": 3, "N to 1 Ru; N to 2 Ru": 2}}, "known_errors": ["Against 9 binding energies of H, O and small molecules on Ru, Rh and Ir, derived from measurements, the mean absolute error was 0.33 eV (29% of the mean size) in rev-vdW-DF2, 0.49 (43%) in r²SCAN+rVV10, 0.33 (29%) in optB88-vdW and 0.29 (25%) in RPBE. In rev-vdW-DF2, all of them were too strong. RPBE's error is mostly that of NH₃ and two alkanes, which it binds too weakly or not at all. In rev-vdW-DF2, 7 differences between them of over 0.2 eV (0.61 on average) were 25% off, and 100% had the right sign. So rev-vdW-DF2 missed our pass mark (0.2 eV and 25%, with differences under 50% off and 85% right in sign). Trends between faces are barely tested. No measured case had a halogen, a precursor or a large ligand, or was on Mo or a compound.", "That check is of clean faces. Among spectators only two values were checked, water's binding among O on Ru and CO's barrier to burning among O on Rh (with 0.44 of a layer, against the measured 0.5), and the mean absolute error was 0.18 eV (20% of the mean size) in rev-vdW-DF2, 0.33 (37%) in r²SCAN+rVV10, 0.18 (21%) in optB88-vdW and 0.27 (30%) in RPBE. These are too few for a pass.", "A lower arrangement may exist. A fragment that is no step's reactant has seldom had such a start.", "Of 161 random states and tops on covered faces, a search twice as long from another seed found one lower by over 0.1 eV for 29 (18%), by 1.12 eV at most, and only a higher one for 25. It found one for 1 of the 2 that had none.", "In 14 random cases with no spin in the narrower cells, VASP's r²SCAN+rVV10 gave the saddles' heights over their two ends within 0.008 eV of this program's on average (1.0% of their mean size), and 0.04 eV at worst."], "search": "The learned potential PET-MAD relaxed 56 starts, and then 32 changes to the lowest. The starts brought the free molecule down onto the layer or into a hole in it, or took its poses from the clean face, so a lower form may lie behind a barrier. Some were set aside, as a spectator broke up (3 starts); it bonded to a spectator (1 start). Another learned potential relaxed the lowest again. DFT relaxed 3 of the proposed structures.", "reaction": "O2(g) → O2*", "its_energy_eV": {"covered": {"rev-vdW-DF2": -2.57, "r²SCAN+rVV10": -2.59, "optB88-vdW": -2.64, "RPBE": -1.51, "range": "1.13 eV, 49% of their mean size (0.07 eV without RPBE)", "signs": "agree"}}, "in_rev-vdW-DF2": {"bonded": "O to 1 Ru; O to 2 Ru", "bonds_to_the_slab_Å": {"O1–Ru(s)": [2.0], "O2–Ru(s)": [2.17, 2.18]}, "own_bonds_Å": {"O1–O2": 1.49}, "bader_charge_e": -1.01, "bader_charges_e": {"O1": -0.49, "O2": -0.52}, "work_function_eV": {"the_layer_alone": 2.63, "with_it": 2.74}, "wavenumbers_cm-1": "205 219 306 376 440 641", "to_the_nearest_spectators_Å": ["O1–H(l) 2.42", "O1–C(l) 2.67", "O2–N(l) 2.75"], "structure_Å": "O1 0.00 0.00 1.86; O2 0.03 1.47 1.64; Ru(s) 0.01 -0.53 -0.07; Ru(s) -1.27 1.82 -0.07; Ru(s) 1.34 1.78 -0.07; H(l) -1.84 0.83 3.19; C(l) 2.00 -1.56 2.69; N(l) 0.18 4.19 2.06"}, "notes": ["So that value says nothing of the layer's effect, and isn't given."], "run_times": ["a search for a fragment's layers with the learned potential PET-MAD (220 atoms): 5,787 s on 16 vCPUs (AMD EPYC).", "anneals by molecular dynamics, and relaxations with a learned potential, and not DFT (175 atoms): 136 s on one shared H100.", "relaxations with a learned potential, and not DFT, 2 runs (175 to 177 atoms): 3 s each on one shared H100.", "rev-vdW-DF2 relaxation of a slab in our DFT code, 7 runs (175 to 177 atoms): 212 to 838 s each on 16 vCPUs (AMD EPYC, Intel Xeon).", "rev-vdW-DF2 single point on a slab in our DFT code, with a search for lower electronic states, 3 runs (175 to 177 atoms): 58 to 1,858 s each on 16 vCPUs (AMD EPYC, Intel Xeon).", "a search for a fragment's poses with the learned potential PET-MAD (102 atoms): 189 s on 16 vCPUs (AMD EPYC).", "a search for a fragment's poses among spectators with the learned potential PET-MAD (177 atoms): 952 s on 16 vCPUs (AMD EPYC).", "r²SCAN+rVV10 single point on a slab in our DFT code, with a search for lower electronic states, 2 runs (175 to 177 atoms): 311 to 346 s each on 16 vCPUs (AMD EPYC).", "optB88-vdW single point on a slab in our DFT code, with a search for lower electronic states, 2 runs (175 to 177 atoms): 117 to 137 s each on 16 vCPUs (AMD EPYC).", "RPBE single point on a slab in our DFT code, with a search for lower electronic states, 2 runs (175 to 177 atoms): 86 to 157 s each on 16 vCPUs (AMD EPYC, Intel Xeon).", "rev-vdW-DF2 force constants of an adsorbate by finite differences in our DFT code (177 atoms): 620 s on 16 vCPUs (AMD EPYC)."]}